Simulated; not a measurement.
{"formula": "Mg4Ni2In3", "space_group": "C2/m", "property": "optical response and colour of a metal", "method": {"name": "r²SCAN", "program": "dft", "known_error": "In our tests on 21 metals, its reflectance near 633 nm missed the measured one by 4 percentage points in the median, but by 19 to 28 in copper, TiN and AuAl₂, and in an earlier test by 38 in VN."}, "notes": ["The spectrum is that of independent particles, without local fields or spin–orbit coupling. The free electrons' damping isn't calculated, but taken as 0.1 eV. The transitions between bands are smeared by 0.1 eV, and their lifetimes, which would smooth peaks and dips, are left out.", "A reflectance is a flat surface's at normal incidence, and the colour is that of its mirror reflection in daylight. They and ε are means over polarisations. The film is free-standing and has that mean ε, and the sunlight is AM1.5G. The sphere is far smaller than the wavelength, and a value for a range is a mean over photon energy. The dip is the lowest clear local minimum from 390 to 750 nm, and its place is only rough.", "The lowest plasmon is taken as the first energy at which ε₁ rises through zero with an ε₂ under 2, or under 5 if that zero is sharp. The strongest peak of energy loss can lie far higher. Over 8 eV ε₁ often grazes zero, so the plasmon can be many eV wide, and another zero could have counted. Its energy hasn't been tested against measurement."], "structure": {"cell": {"a": 13.8, "b": 4.384, "c": 5.723, "beta": 97.47}, "sites": [["Mg", "4i", 0.217, 0, 0.1685], ["Mg", "4i", 0.4167, 0, 0.6485], ["Ni", "4i", 0.4054, 0, 0.1076], ["In", "2a", 0, 0, 0], ["In", "4i", 0.145, 0, 0.6603]], "relaxed_in": "r²SCAN", "starting_structure": "a calculated one from the Alexandria database"}, "values": {"unscreened_plasma_energy_of_free_electrons_eV": 4.85, "least_unscreened_plasma_energy_over_polarisations_eV": 3.93, "polarisation_of_plasmon_and_onset": "in the direction in which the crystal conducts best", "lowest_plasmon_eV": 12.37, "interband_onset_eV": null, "reflectance_percent": {"450 nm": 64, "550 nm": 57, "633 nm": 59, "650 nm": 60}, "permittivity_at_633_nm": {"ε1": -4.2, "ε2": 21}, "dip_in_reflectance": {"wavelength_nm": 570, "reflectance_percent": 56}, "interband_ε2": {"0.5 eV": 86, "0.75 eV": 57, "1 eV": 40, "1.25 eV": 28, "1.5 eV": 22, "2 eV": 20, "3 eV": 16, "5 eV": 4.0}, "plasmonic_quality_−ε1/ε2_at_633_nm": 0.2, "colour_CIELAB": {"L*": 81, "a*": 2, "b*": -5, "C*": 5}, "sunlight_absorbed_by_an_opaque_piece_percent": 34, "daylight_through_a_10_nm_film_percent": 20, "width_of_hyperbolic_range_eV": 0.0, "absorption_of_a_small_sphere_in_water_um2_per_um3": {"400 to 700 nm": 12, "700 to 1350 nm": 4.9}, "mean_interband_ε2_from_800_to_2500_nm": 43}, "ground_state": {"method": "r²SCAN", "program": "dft", "energy_above_hull_meV_per_atom": 25, "magnetic_order": "none"}, "notes_on_the_results": {"notes": ["The free electrons' plasma energy is 4.85 eV (5.4 along b, 5.0 at 44° from c and 3.9 at 37° from a). The plasmon is given for light polarised in the direction in which the crystal conducts best. With the transitions between bands, the lowest plasmon lies at 12.37 eV, where that polarisation's ε₁ rises through zero and ε₂, with the free electrons' part, is 0.35.", "For light polarised in the direction in which the crystal conducts best, the ε₂ of the transitions between bands is already over 1 at 0.3 eV, the lowest energy that is looked at, so no onset is given. A clear window, in which it stays under 1 just above the plasmon, is looked for only where the plasmon lies under 5 eV.", "At 633 nm, depending on the polarisation, the reflectance runs from 55 to 62%, a contrast of 7 points.", "The absorption of a small sphere of it in water has no strong, clear peak between 0.5 and 5 eV, but rises to 111 μm² per μm³ by 5 eV. The sphere's plasmon needs ε₁ near −3.5 and a small ε₂.", "From 1.50 eV to 1.61 eV, ε₁ is negative for one polarisation and positive for another. But to count as hyperbolic it has to be larger in size than ε₂ in both, and no such range is 0.05 eV wide. Within that stretch it comes nearest at 1.56 eV, where ε is −17 + 21i at 48° from a and 0.67 + 29i at 40° from c."]}, "run_times": {"this_property": ["r²SCAN single point with independent-particle optics (9 atoms, 384 k-points, 120 bands, k·p interpolation between the k-points): 2.2 min on 4 vCPUs (AMD EPYC)."]}}